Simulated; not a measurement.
{"material": "amorphous Sb₅₇Se₄₃", "family": "selector and phase-change alloys", "design": {"base": "Sb", "second": "Se", "second_percent": 43, "third": null, "third_percent": 0, "fourth": null, "fourth_percent": 0}, "nominal_atomic_percent": {"Sb": 57.0, "Se": 43.0}, "method": "One cell of this glass, which learned potentials quenched from the melt and DFT then relaxed. One cell's values scatter about the glass's. The melts were cooled under a load, which was chosen to bring six trial glasses near their measured densities. So fast a quench leaves more disorder than a real glass has, and the composition may really crystallise or unmix. VASP then calculated the cells in r²SCAN+rVV10 at one k-point, without spin. A learned potential proposes how the ions follow a strain or a field, and directions in which it slides are pinned. That can leave one cell's modulus a fifth too high. The moduli are Voigt's averages, an upper bound. Neighbours are counted within 0.4 Å of the sum of their covalent radii but not across four-membered rings, and their means are over the atoms. The mean bond length averages each kind of bond's median. The formation energy is from the elements' crystals and molecules, with no correction. The electrons' responses are plain r²SCAN's. The spectrum is of independent electrons on a finer mesh, with the empty bands raised by HSE06's shift. Tauc's line is fitted where α is 100,000 to 400,000 per cm. The index is at 1550 nm, from that spectrum alone. The index leaves out the defects' absorption, below the Tauc gap or under 0.25 eV in r²SCAN. A nearly gapless cell's index can be a fifth from the others'.", "check_against_measurements": {"summary": "Against measurements on chalcogenide films and glasses, this method's mean error, and its root-mean-square error in a change, were: density 3% low and 4% (32 cases, and 1 with no value); Young's modulus 14% low and 20% (32 cases); index 7% high and 11% (18 cases); dielectric constant κ 4% high and 24% (8 cases, and 2 with no value); Tauc gap 22% low and 29% (27 cases). Over amorphous materials of all sorts, they were 1% high and 2% for 50 bond lengths, and 1% high and 13% for 53 coordination numbers. Between like materials the Tauc gap did no better than predicting no change. There were too few cases to judge dielectric constant κ. No formation energy or thermal conductivity was compared.", "properties": {"density": {"bar": "met", "least_change_taken_as_resolved": "10%"}, "Young's modulus": {"bar": "missed, with an error in a change of 20%, against a bar of 13% and 44% for predicting no change", "least_change_taken_as_resolved": "22%"}, "refractive index": {"bar": "missed, with an error in a change of 11%, against a bar of 3.5% and 22% for predicting no change", "least_change_taken_as_resolved": "13%"}, "mean bond length": {"bar": "missed, with an error in a change of 2.7% among films, against a bar of 2% and 22% for predicting no change", "least_change_taken_as_resolved": "4%"}, "mean coordination number": {"bar": "missed, with an error in a change of 13% (15% among films), against a bar of 10% and 69% for predicting no change", "least_change_taken_as_resolved": "17%"}}, "failed": {"Tauc gap, between like materials": "an error in a change of 29%, against a bar of 9% and 24% for predicting no change"}}, "atoms_in_the_cell": {"Sb": 58, "Se": 44}, "density_g_per_cm3": 5.493, "youngs_modulus_gpa": 21.329, "mean_coordination": 2.686, "mean_bond_length_angstrom": 2.728, "formation_energy_ev_per_atom": -0.089, "refractive_index": 3.966, "tauc_gap_ev": 0.883, "bulk_modulus_gpa": 18.084, "shear_modulus_gpa": 8.182, "electronic_dielectric_constant": 14.303, "hse06_gap_between_levels_at_gamma_ev": 1.154, "failures": [], "structure_from_the_learned_potential": {"cubic_cell_side_angstrom": 14.469, "positions_angstrom": {"Sb": [[3.101, 4.296, 3.572], [3.862, 0.802, 8.442], [11.766, 13.799, 3.88], [12.04, 4.147, 9.776], [5.779, 11.915, 2.716], [14.0, 5.558, 3.628], [5.636, 6.792, 7.812], [10.927, 5.829, 5.264], [10.097, 1.642, 12.584], [9.768, 12.523, 2.185], [3.287, 8.706, 3.832], [4.175, 14.164, 1.99], [5.5, 1.509, 12.723], [7.851, 12.889, 12.924], [9.22, 4.655, 1.475], [2.261, 14.032, 14.235], [3.576, 12.238, 10.685], [10.576, 9.492, 5.168], [2.652, 3.757, 10.127], [1.309, 12.839, 7.928], [8.536, 7.594, 13.671], [12.078, 8.736, 1.956], [3.884, 0.674, 4.712], [9.125, 9.554, 11.105], [5.086, 12.586, 5.45], [13.461, 11.222, 4.403], [8.499, 8.526, 8.519], [8.267, 13.109, 6.146], [5.274, 9.698, 13.729], [5.075, 9.74, 10.65], [2.77, 10.944, 5.704], [0.637, 11.057, 12.367], [13.462, 11.248, 7.347], [11.734, 7.125, 14.075], [14.146, 2.636, 3.97], [10.333, 5.846, 8.116], [7.356, 4.323, 10.908], [13.038, 0.169, 0.811], [0.552, 8.903, 1.785], [2.338, 0.985, 10.903], [13.974, 7.354, 12.22], [2.886, 7.836, 10.563], [6.324, 6.148, 3.588], [0.031, 0.61, 9.284], [3.255, 4.964, 12.702], [1.451, 12.65, 3.816], [0.267, 0.028, 5.841], [0.28, 3.408, 0.142], [0.575, 8.801, 7.255], [9.605, 2.204, 7.035], [14.22, 4.516, 7.818], [11.793, 10.004, 10.043], [6.648, 0.745, 0.825], [11.666, 1.974, 2.672], [5.87, 9.666, 7.893], [11.301, 12.823, 10.226], [10.715, 13.289, 12.998], [6.494, 2.04, 4.684]], "Se": [[4.393, 12.68, 13.156], [0.815, 6.302, 1.505], [8.809, 7.267, 1.814], [7.741, 1.108, 11.391], [12.596, 3.508, 6.023], [7.643, 10.568, 14.342], [0.658, 12.06, 0.363], [0.837, 0.977, 1.863], [0.424, 4.783, 12.288], [3.092, 6.702, 8.212], [8.853, 7.596, 5.325], [8.756, 10.791, 3.834], [6.327, 6.712, 10.366], [12.716, 9.983, 12.575], [5.922, 7.201, 13.869], [13.188, 7.064, 8.037], [1.38, 2.082, 7.116], [11.818, 4.905, 1.054], [1.654, 5.739, 5.182], [13.507, 1.637, 13.175], [9.297, 5.306, 12.447], [14.246, 8.667, 4.542], [8.219, 4.323, 7.879], [3.876, 10.297, 1.82], [13.688, 13.267, 11.22], [10.851, 13.865, 6.279], [10.928, 1.852, 9.258], [6.226, 2.942, 2.219], [4.192, 6.14, 2.058], [4.985, 4.53, 5.355], [7.807, 14.272, 3.834], [9.99, 10.463, 7.567], [11.493, 11.021, 0.882], [1.168, 9.615, 9.797], [2.86, 2.978, 14.363], [4.997, 3.112, 9.097], [5.722, 8.452, 4.694], [9.406, 1.571, 0.583], [5.478, 13.41, 9.423], [9.293, 4.15, 4.112], [1.42, 8.55, 13.564], [8.013, 11.822, 10.515], [7.628, 0.655, 7.726], [5.91, 4.061, 13.167]]}}, "structure_relaxed_by_dft": {"cubic_cell_side_angstrom": 14.714, "positions_angstrom": {"Sb": [[3.116, 4.537, 3.599], [4.11, 0.935, 8.531], [11.991, 14.012, 3.925], [12.142, 4.094, 9.834], [5.903, 12.177, 2.713], [14.154, 5.615, 3.721], [5.79, 6.864, 8.143], [11.065, 5.935, 5.485], [10.261, 1.658, 12.61], [9.999, 12.671, 2.244], [3.434, 8.924, 3.884], [4.405, 14.476, 1.818], [5.709, 1.587, 12.954], [7.864, 13.207, 12.974], [9.44, 4.912, 1.615], [2.285, 14.164, 14.535], [3.568, 12.423, 10.874], [10.679, 9.666, 5.347], [2.746, 3.833, 10.288], [1.275, 12.962, 8.092], [8.764, 7.847, 13.979], [12.403, 8.917, 2.083], [3.898, 0.639, 4.521], [9.243, 9.928, 11.353], [5.132, 12.858, 5.448], [13.687, 11.307, 4.638], [8.641, 8.815, 8.761], [8.376, 13.298, 6.151], [5.394, 9.92, 13.951], [5.121, 9.922, 10.868], [2.882, 11.105, 5.785], [0.553, 11.231, 12.591], [13.762, 11.252, 7.586], [12.005, 7.306, 14.457], [14.315, 2.691, 4.067], [10.335, 5.769, 8.312], [7.511, 4.524, 11.277], [13.187, 0.218, 0.786], [0.634, 8.978, 1.849], [2.523, 1.007, 10.946], [14.202, 7.429, 12.565], [2.954, 7.969, 10.796], [6.421, 6.307, 3.628], [0.136, 0.602, 9.391], [3.238, 5.015, 12.91], [1.398, 12.683, 3.922], [0.232, 14.556, 5.948], [0.324, 3.426, 0.146], [0.664, 8.812, 7.437], [9.752, 2.111, 7.087], [14.317, 4.611, 7.913], [11.943, 10.209, 10.297], [7.048, 0.828, 0.747], [11.806, 1.951, 2.747], [5.979, 9.772, 8.136], [11.65, 13.073, 10.438], [10.754, 13.538, 13.143], [6.533, 1.986, 4.656]], "Se": [[4.444, 12.889, 13.284], [0.779, 6.34, 1.618], [9.06, 7.522, 1.87], [7.835, 1.24, 11.48], [12.754, 3.504, 6.098], [7.767, 10.896, 14.395], [0.641, 12.185, 0.344], [0.767, 0.961, 1.78], [0.426, 4.857, 12.546], [3.218, 6.83, 8.464], [8.998, 7.747, 5.529], [8.927, 10.979, 3.899], [6.428, 6.885, 10.705], [12.893, 10.146, 12.812], [6.161, 7.456, 14.158], [13.352, 7.096, 7.978], [1.391, 1.87, 7.167], [12.04, 5.062, 1.116], [1.601, 5.859, 5.253], [13.533, 1.796, 13.451], [9.409, 5.5, 12.835], [14.583, 8.848, 4.621], [8.348, 4.151, 8.032], [3.986, 10.562, 1.902], [13.976, 13.521, 11.561], [11.001, 13.949, 6.31], [11.227, 1.761, 9.228], [6.416, 2.936, 2.218], [4.301, 6.313, 2.08], [5.077, 4.655, 5.322], [7.989, 14.543, 3.858], [10.095, 10.728, 7.732], [11.653, 11.114, 0.927], [1.059, 9.576, 9.99], [2.873, 2.933, 14.471], [5.144, 3.267, 9.373], [5.844, 8.603, 4.807], [9.523, 1.955, 0.348], [5.44, 13.528, 9.478], [9.454, 4.314, 4.226], [1.427, 8.579, 13.857], [8.093, 12.12, 10.605], [7.79, 0.548, 7.796], [5.962, 4.152, 13.407]]}}, "run_times": ["melt and quench on a learned NEP in LAMMPS, and an anneal on PET-MAD-S 1.6, 6 runs (98 to 102 atoms): 1,080 to 1,326 s each on 4 vCPUs (AMD EPYC).", "r²SCAN+rVV10 relaxation in VASP, 6 runs (98 to 102 atoms): 431 to 912 s each on 16 vCPUs (AMD EPYC, Intel Xeon).", "r²SCAN response to a field in VASP, 3 runs (98 to 102 atoms): 1,138 to 4,802 s each on 16 vCPUs (AMD EPYC, Intel Xeon).", "r²SCAN+rVV10 force constants in VASP, 2 runs (98 to 102 atoms): 400 to 585 s each on 16 vCPUs (AMD EPYC, Intel Xeon).", "r²SCAN+rVV10 elastic constants in VASP, 5 runs (98 to 102 atoms): 601 to 1,098 s each on 16 vCPUs (AMD EPYC, Intel Xeon).", "HSE06 levels in VASP, 4 runs (98 to 102 atoms): 137 to 246 s each on 16 vCPUs (AMD EPYC, Intel Xeon).", "r²SCAN optical spectrum in VASP, 4 runs (98 to 102 atoms): 385 to 674 s each on 16 vCPUs (AMD EPYC, Intel Xeon).", "r²SCAN+rVV10 elastic constants in VASP, with no result: 808 s on 16 vCPUs (Intel Xeon).", "r²SCAN response to a field in VASP, with no result: 8,753 s on 16 vCPUs (AMD EPYC)."]}